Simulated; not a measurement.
{"formula": "Ba2ScO3F", "space_group": "I4mm", "property": "point defect", "of": {"defect": "S on F's site"}, "method": {"name": "r²SCAN supercell at one k-point, searched from several starting structures in PBEsol, relaxed in VASP, given its energies by single points in our DFT code, corrected for its size, and set against HSE06's band edges", "program": "VASP 6.6.1 for the supercells' structures, with our DFT code for their energies, our DFT code for the band edges and the permittivity, and pydefect 0.10.1 for the correction", "known_error": "Twenty-four acceptors' levels were 0.26 eV from measured ones on average, and mostly too deep; formation energies were 0.5 eV off for Schottky and Frenkel pairs, nearly all in halides, and a like calculation of neutral oxygen vacancies was 0.8 eV off. All those tests but the oxygen vacancies' had VASP's energies for the supercells, and not our DFT code's. The cells weren't relaxed again in our DFT code, which would usually change the energies only slightly."}, "notes": ["Charges from +3 to −1 were calculated, in a supercell of 63 atoms whose images lie 11.1 Å apart. There, at one mean-value k-point, away from Γ, VASP relaxed 14 defect structures with PBEsol, and then, with r²SCAN, the best at each charge that the defect held. A relaxation stops, often at its first step in the second functional, once it is predicted to gain under 4 meV more in the first or 8 meV in the second, and that gain is counted. One that runs out of steps may have up to 50 meV left. The size correction (after Kumagai and Oba) uses a static permittivity of 12 to 21 by axis.", "The remaining notes are on the crystal's structure and ground state.", "The gap in r²SCAN is typically 20 to 30% too narrow, by our tests."], "caution": "Some of these results are doubtful; see the notes after them.", "structure": {"cell": {"a": 4.148, "c": 13.523}, "sites": [["Ba", "2a", 0, 0, 0], ["Ba", "2a", 0, 0, 0.275], ["Sc", "2a", 0, 0, 0.6258], ["O", "2a", 0, 0, 0.4764], ["O", "4b", 0, 0.5, 0.1447], ["F", "2a", 0, 0, 0.8036]], "relaxed_in": "r²SCAN", "starting_structure": "a calculated one from the Materials Project"}, "values": {"host_band_gap_eV": 5.04, "stable_charges": [1, -1], "transition_levels": [{"charges": "+1/-1", "above_valence_band_eV": 1.33, "below_conduction_band_eV": 3.71}], "formation_energy_with_fermi_level_at_valence_band_top_eV": {"+3": null, "+1": null, "-1": 3.6}, "formation_energy_with_fermi_level_in_mid_gap_eV": 1.08, "growth_for_these_energies": {"favours_the_defect": "most", "chemical_potentials_from_elements_at_0_K_eV": {"S": -1.72, "F": -4.96}, "in_equilibrium_with": ["solid BaS from the Materials Project", "solid BaSO₄ from the Materials Project", "solid Ba₃Sc₄O₉ (structure by analogy)", "solid Ba₃Sc₂O₆ from OQMD"]}}, "ground_state": {"method": "r²SCAN", "program": "our DFT code", "energy_above_hull_meV_per_atom": 0, "magnetic_order": "none"}, "notes_on_the_results": {"notes": ["Aligned by the mean electrostatic potential, HSE06's valence-band top lies 0.72 eV below r²SCAN's, and its conduction-band bottom 0.35 eV above r²SCAN's, whose gap is 3.97 eV with the supercell's settings. Unless it is said below, a deep level stays put while those edges move, so its depth changes by that edge's shift.", "The formation energies and levels are from single points in our DFT code with r²SCAN, at the same k-point, on the structures that VASP relaxed: the perfect cell's and the defect's at charges of +3, +1, 0 and −1, and also as the trapped hole distorts it. The elements' energies are our DFT code's too, as the chemical potentials are. The structures, the spins, the orbitals that decide which states count and the relaxation that follows a capture are VASP's. So are r²SCAN's own gap and band edges above. Any other structure's energy is VASP's, plus the two codes' difference at the nearest of those charges.", "The level (+1/−1) takes more than one electron at once (negative U), and there the charge 0 lies 0.20 eV higher with its hole self-trapped (and its self-interaction taken out).", "At a charge of −1, it has 1 Sc at 2.58 Å and 5 Ba at 2.78 to 3.00 Å, where F had 1 Sc at 2.40 Å and 5 Ba at 2.66 to 2.96 Å. At a charge of +1, it has 1 O at 1.71 Å, 1 Sc at 2.57 Å and 2 Ba at 2.90 Å, where F had 1 Sc at 2.40 Å and 5 Ba at 2.66 to 2.96 Å (of which 3 Ba are now 2.89 to 3.35 Å away), and lies 0.5 Å off the site, and one O atom has moved 0.9 Å towards the defect's site.", "The following capture's numbers are only for information, and aren't settled, since one of its two states is never stable. At a charge of 0 the defect can capture an electron from the conduction-band bottom, which frees 3.91 eV. The atoms then move, by 3.0 amu^½ Å in mass-weighted distance, and give 0.96 eV to phonons, so the emission peaks at 2.95 eV. Of that relaxation, 0.38 eV is the correction for the cell's size, mostly for the ions' polarisation beyond it. The motion and its forces are only those within the cell. By the forces that set off that motion, the phonons' mean energy is 46 meV, and so the Huang–Rhys factor is 21. That makes the band 0.50 eV wide at half its height in the cold, and 0.59 eV at 300 K. The two states' parabolas cross 2.3 eV up, which is the classical barrier to capture without light. Any error in HSE06's gap passes into these energies. This capture is at the level (0/−1), 1.12 eV above the valence-band top and 3.91 eV below the conduction-band bottom. That isn't among the levels above, since the state at a charge of 0 misses being stable by 0.20 eV where it comes nearest. In that state the hole traps itself. 43% of its orbital is on one S, with 29% on one O nearby. The S's bond to Sc, of 2.58 Å, lengthens by 0.01 Å, and its 5 bonds to Ba, of 2.78 to 3.00 Å, change by between −0.02 and +0.12 Å.", "With the Fermi level at the valence-band top, the formation energy is 2.48 eV at a charge of 0. By these runs that charge is never stable.", "F₂ and O₂ are taken as no richer than at 1000 K and 1 bar, and all else is at 0 K. With the Fermi level less than 1.44 eV below the conduction-band bottom its energy is below zero, so it would form until it had pushed the Fermi level back.", "At a charge of +3, where it isn't stable, the last carriers may be the band's own, which only so small a cell holds near the defect. Only the nearest neighbours are listed, so longer bonds may be left out. HSE06 often makes so wide a gap too narrow, by a few tenths of an eV or, in the widest, by over 2 eV, so levels may lie further from one edge or both than is given, and one just inside the true gap may be missed. The edges' error also passes into the formation energies of charged states, and of those with a shallow or localised carrier.", "Another form of this crystal is 4 meV per atom lower, so this one may be unstable to a distortion that this supercell can't hold.", "With two or more holes, this defect may have a lower structure than the search found, since the atoms around it can then bond or move in more ways than were tried. So the values that this is likeliest to change aren't given, and the others are for the structures that were found."]}, "run_times": {"this_property": ["Our DFT code, r²SCAN single point (7 atoms, 72 k-points): 5 s on 4 vCPUs (Intel Xeon).", "Our DFT code, HSE06 single point with band energies (7 atoms, 75 k-points, bands at 2 k-points): 17 s on 16 vCPUs (Intel Xeon).", "Our DFT code, r²SCAN single point with band energies (7 atoms, 147 k-points, bands at 4 k-points): 5 s on 4 vCPUs (Intel Xeon).", "Our DFT code, r²SCAN DFPT Γ-point phonons, permittivity and Born charges with their ground state (7 atoms, 72 k-points, further k-points of its own for the field's response): 31 s on 4 vCPUs (AMD EPYC).", "pydefect, finite-size charge corrections, 24 runs: 2 to 3 s each on 4 vCPUs (AMD EPYC), summing to 62 s.", "Our DFT code, r²SCAN single point, 6 runs (63 atoms, 1 k-point): from 23 s (charged cell) to 69 s (spin-polarised) on 4 vCPUs (Intel Xeon), summing to 3.8 min.", "Our DFT code, r²SCAN single point with band energies (7 atoms, 147 k-points, bands at 19 k-points): 9 s on 4 vCPUs (Intel Xeon).", "Its runs, timed or not, include those on the perfect crystal, and any on an element, but not those behind its hull of competing phases."]}}